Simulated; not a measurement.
{"formula": "Sr2ZnGe2O7", "space_group": "P-42_1m", "property": "Seebeck coefficient against doping and temperature", "of": {"carriers": "holes"}, "method": {"name": "Boltzmann equation at a constant relaxation time, on r²SCAN's bands with spin–orbit coupling", "program": "The DFT code and BoltzTraP2 26.3.1", "known_error": "In our only tests with gaps over 1 eV in r²SCAN, on three oxides and TiCoSb, whose gaps reach 2.2 eV, it fell short of all 14 measured coefficients, typically by a third. Our checks add no k-points between the lines that a note describes, so a value can occasionally be off by several times what they show, above all where many bands cross near an edge, as in a supercell."}, "notes": ["Each mass is that of one parabolic band with as many holes and the same conductivity or Seebeck coefficient.", "The values without an axis are for grains of all orientations side by side.", "While one sign of carrier conducts, the coefficient depends on how the relaxation time changes with energy, and not on its length. The second set of values has scattering in proportion to the density of states, which in doped crystals missed measurements by more, nearly always falling short, and sometimes had the wrong sign.", "Doping only moves the Fermi level in the static crystal's bands, which is crude at 10²¹ per cm³. Phonon drag and polarons are left out, and whether the crystal can be so doped or so heated isn't calculated.", "The remaining notes are on the crystal's structure and ground state.", "The gap in r²SCAN is typically 20 to 30% too narrow, by our tests."], "caution": "Some of these results are doubtful; see the notes after them.", "values": {"net_doping_per_cm3": [1e+18, 1e+19, 1e+20, 1e+21], "seebeck_coefficient_microvolt_per_K": {"300 K": [763, 564, 368, 183], "600 K": [844, 646, 448, 252], "900 K": [878, 679, 481, 283]}, "seebeck_coefficient_with_scattering_by_density_of_states_microvolt_per_K": {"300 K": [674, 476, 281, 111], "600 K": [809, 611, 414, 229], "900 K": [867, 669, 471, 277]}, "seebeck_coefficient_by_axis_microvolt_per_K": {"a": {"300 K": [778, 580, 383, 195], "600 K": [851, 653, 455, 258], "900 K": [882, 684, 486, 287]}, "c": {"300 K": [730, 532, 336, 153], "600 K": [825, 627, 429, 236], "900 K": [863, 665, 466, 269]}}, "conductivity_over_relaxation_time_1e18_per_ohm_m_s": {"300 K": [0.0035, 0.035, 0.34, 2.9], "600 K": [0.0022, 0.022, 0.22, 2.1], "900 K": [0.0018, 0.018, 0.18, 1.7]}, "conductivity_over_relaxation_time_by_axis_1e18_per_ohm_m_s": {"a": {"300 K": [0.0035, 0.035, 0.35, 3.1], "600 K": [0.0024, 0.024, 0.24, 2.3], "900 K": [0.002, 0.02, 0.2, 2.0]}, "c": {"300 K": [0.0035, 0.034, 0.33, 2.6], "600 K": [0.0018, 0.018, 0.18, 1.6], "900 K": [0.0013, 0.013, 0.13, 1.3]}}, "fermi_level_below_the_valence_band_top_eV": {"300 K": [-0.16, -0.11, -0.04, 0.02], "600 K": [-0.4, -0.28, -0.16, -0.04], "900 K": [-0.64, -0.47, -0.29, -0.1]}, "conductivity_mass_in_electron_masses": {"300 K": [8.1, 8.1, 8.3, 9.6], "600 K": [13, 13, 13, 14], "900 K": [16, 16, 16, 16]}, "seebeck_mass_in_electron_masses": {"300 K": [8.0, 8.0, 8.1, 8.3], "600 K": [7.6, 7.6, 7.6, 7.4], "900 K": [6.5, 6.5, 6.5, 6.4]}, "highest_power_factor_over_relaxation_time_1e10_W_per_m_K2_s": {"300 K": 9.8, "600 K": 13, "900 K": 14}, "doping_at_that_power_factor_per_cm3": {"300 K": 1e+21, "600 K": 1e+21, "900 K": 1e+21}, "seebeck_coefficient_at_that_power_factor_microvolt_per_K": {"300 K": 183, "600 K": 252, "900 K": 283}, "gap_of_these_bands_eV": 3.77}, "structure": {"cell": {"a": 8.153, "c": 5.33}, "sites": [["Sr", "4e", 0.1651, 0.6651, 0.4932], ["Zn", "2a", 0, 0, 0], ["Ge", "4e", 0.3569, 0.8569, 0.0474], ["O", "2c", 0, 0.5, 0.8199], ["O", "4e", 0.3616, 0.8616, 0.7245], ["O", "8f", 0.082, 0.1787, 0.7931]], "relaxed_in": "r²SCAN", "starting_structure": "a measured one from the Crystallography Open Database"}, "ground_state": {"method": "r²SCAN", "program": "dft", "energy_above_hull_meV_per_atom": 0, "magnetic_order": "none"}, "notes_on_the_results": {"notes": ["The holes are so heavy that they may hop rather than move in bands, which the calculation assumes.", "The bands have a gap of 3.77 eV, against a gap of 3.77 eV without spin–orbit coupling.", "Within 0.3 eV of their top, the valence bands have maxima at Z (one valley), at Γ (one valley, shared by 2 bands, 0.03 eV lower), at X (one valley, in one spin–orbit branch, 0.08 eV lower), at M (one valley, in one spin–orbit branch, 0.09 eV lower) and further off at other points. Valleys with a barrier of under 15 meV between them count as one. Where the coupling parts the spins, a valley that is named for a point may lie beside it. Where two bands cross, the interpolation can make the crossing look like a valley.", "The sums count the calculated bands' states within 1.2 eV of the band edges, with BoltzTraP2's limit on the Fermi function's argument (fd._FD_XMAX) set to 60. For the second set, our script finds the mean squared velocity at each energy in bins of 0.005 meV, on up to eight randomly shifted k-meshes.", "BoltzTraP2 interpolated the bands from 258 k-points that symmetry leaves distinct, and misses further points near the edges by about 1 meV. The crystal's lattice planes lie up to 8.2 Å apart, so each k-point near a band edge was put on a line of 20 across the zone, at right angles to those planes. As a check, the sums were repeated with lines of half as many, with other random shifts. That changes the given tables of Seebeck coefficients and conductivities by 2% or less, with a coefficient's size taken as at least 86 μV/K and at most 500.", "The highest power factor is sought among the dopings of 10¹⁷ to 10²¹ per cm³ that give the coefficient the carriers' own sign, and leave the Fermi level within 0.5 eV of the gap. At 300, 600 and 900 K it is still rising at one of those limits."]}, "run_times": {"this_property": ["r²SCAN+SOC single point with band energies, 3 runs (24 atoms, 24 k-points): from 18 s (bands at 5 k-points) to 58 s (bands at 54 k-points) on 16 vCPUs (AMD EPYC), summing to 1.8 min.", "r²SCAN+SOC single point with band energies, 2 runs (24 atoms, 24 k-points): 8.2 min (bands at 106 k-points) and 8.9 min (bands at 107 k-points) on 16 vCPUs (Intel Xeon).", "BoltzTraP2, band interpolation and Boltzmann transport, 2 runs (24 atoms, 38 bands): 38 s (258 irreducible k-points) and 48 s (139 irreducible k-points) on 4 vCPUs (AMD EPYC).", "BoltzTraP2, band interpolation and search for valleys (24 atoms, 38 bands, 51 irreducible k-points): 4 s on 4 vCPUs (AMD EPYC).", "Together these used 5.2 vCPU-hours."]}}